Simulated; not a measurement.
{"formula": "SrLa4Bi5", "space_group": "Immm", "property": "optical response and colour of a metal", "method": {"name": "r²SCAN+rVV10", "program": "dft", "known_error": "In our tests on 21 metals, its reflectance near 633 nm missed the measured one by 4 percentage points in the median, but by 19 to 28 in copper, TiN and AuAl₂, and in an earlier test by 38 in VN."}, "notes": ["The spectrum is that of independent particles, without local fields or spin–orbit coupling. The free electrons' damping isn't calculated, but taken as 0.1 eV. The transitions between bands are smeared by 0.1 eV, and their lifetimes, which would smooth peaks and dips, are left out.", "A reflectance is a flat surface's at normal incidence, and the colour is that of its mirror reflection in daylight. They and ε are means over polarisations. The film is free-standing and has that mean ε, and the sunlight is AM1.5G. The sphere is far smaller than the wavelength, and a value for a range is a mean over photon energy. The dip is the lowest clear local minimum from 390 to 750 nm, and its place is only rough.", "r²SCAN+rVV10 misplaces the f levels of La, so the transitions from or to them are unreliable.", "The lowest plasmon is taken as the first energy at which ε₁ rises through zero with an ε₂ under 2, or under 5 if that zero is sharp. The strongest peak of energy loss can lie far higher. Over 8 eV ε₁ often grazes zero, so the plasmon can be many eV wide, and another zero could have counted. Its energy hasn't been tested against measurement."], "values": {"unscreened_plasma_energy_of_free_electrons_eV": 2.2, "least_unscreened_plasma_energy_over_polarisations_eV": 1.85, "polarisation_of_plasmon_and_onset": "along b", "lowest_plasmon_eV": 9.37, "interband_onset_eV": null, "reflectance_percent": {"450 nm": 36, "550 nm": 31, "633 nm": 32, "650 nm": 32}, "permittivity_at_633_nm": {"ε1": 6.2, "ε2": 8.0}, "dip_in_reflectance": {"wavelength_nm": 560, "reflectance_percent": 31}, "interband_ε2": {"0.5 eV": 18, "0.75 eV": 13, "1 eV": 12, "1.25 eV": 10, "1.5 eV": 9.3, "2 eV": 7.8, "3 eV": 10, "5 eV": 9.0}, "colour_CIELAB": {"L*": 63, "a*": 3, "b*": -6, "C*": 7}, "sunlight_absorbed_by_an_opaque_piece_percent": 63, "daylight_through_a_10_nm_film_percent": 47, "width_of_hyperbolic_range_eV": 0.0, "absorption_of_a_small_sphere_in_water_um2_per_um3": {"400 to 700 nm": 12, "700 to 1350 nm": 8.1}, "mean_interband_ε2_from_800_to_2500_nm": 12}, "structure": {"cell": {"a": 4.7, "b": 6.649, "c": 23.575}, "sites": [["Sr", "2a", 0, 0, 0], ["La", "4i", 0, 0, 0.2006], ["La", "4i", 0, 0, 0.4013], ["Bi", "2d", 0.5, 0, 0.5], ["Bi", "4j", 0.5, 0, 0.1045], ["Bi", "4j", 0.5, 0, 0.301]], "relaxed_in": "r²SCAN+rVV10", "starting_structure": "a calculated one from the Alexandria database"}, "ground_state": {"method": "r²SCAN+rVV10", "program": "dft", "energy_above_hull_meV_per_atom": 44, "magnetic_order": "none"}, "notes_on_the_results": {"notes": ["The free electrons' plasma energy is 2.20 eV (2.4 along a, 2.4 along b and 1.8 along c). The plasmon is given for light polarised along b, where the crystal conducts best. That polarisation's ε₁ first rises through zero at 0.63 eV, but with an ε₂ of 10 that is too damped to count as a plasmon. The lowest zero that is sharp, or has little loss, is the plasmon at 9.37 eV.", "Up to 8 eV, the mean ε₂ of the transitions between bands has a local peak of 12 at 3.6 eV. For light polarised along b, the ε₂ of the transitions between bands is already over 1 at 0.3 eV, the lowest energy that is looked at, so no onset is given. A clear window, in which it stays under 1 just above the plasmon, is looked for only where the plasmon lies under 5 eV.", "At 633 nm, depending on the polarisation, it reflects 34% along a, 31% along b and 31% along c, a contrast of 3 points.", "The absorption of a small sphere of it in water has no strong, clear peak between 0.5 and 5 eV, but rises to 56 μm² per μm³ by 5 eV. The sphere's plasmon needs ε₁ near −3.5 and a small ε₂.", "From 0.63 eV to 0.74 eV, ε₁ is negative for one polarisation and positive for another, and that is the widest of several such stretches. But to count as hyperbolic it has to be larger in size than ε₂ in both, and no such range is 0.05 eV wide. Within that stretch it comes nearest at 0.65 eV, where ε is −2.7 + 17i along a, 1.6 + 10i along b and −2.7 + 20i along c.", "The remaining notes are on the crystal's structure and ground state.", "Spin–orbit coupling takes the ground state's density of states at the Fermi level from 0.46 to 0.30 per eV per atom."]}, "run_times": {"this_property": ["r²SCAN+rVV10 single point with independent-particle optics (10 atoms, 160 k-points, 80-point k-mesh for the optics, 215 bands, k·p interpolation between the k-points): 2.5 min on 4 vCPUs (AMD EPYC)."]}}